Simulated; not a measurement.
{"formula": "C14H16N2O6S2", "space_group": "P2_1/c", "property": "effective masses", "method": {"name": "r²SCAN+rVV10 without spin–orbit coupling or phonons, as the bare bands' conductivity masses, averaged over each edge's carriers at 300 K", "program": "The DFT code and BoltzTraP2 26.3.1"}, "notes": ["A carrier's mass is the harmonic mean over directions.", "The distance to the next band is the least at one k-point, among the states within 0.1 eV of the edge.", "A density-of-states mass gives the effective density of states at 300 K, and can lie under the conductivity mass where a band isn't parabolic.", "Values are capped at 50 mₑ. A heavier mass is only rough, and the interpolation's noise can make it far too light.", "Coordinates of k are in the reciprocal axes of the conventional cell.", "The remaining notes are on the crystal's structure and ground state.", "In a crystal of molecules, the gap in r²SCAN+rVV10 was typically 35 to 45% narrower than by G₀W₀ in our tests."], "values": {"electron_mass_mₑ": 11, "electron_masses_by_direction_mₑ": {"along b": 3.9, "at 12° from c": "over 50", "at 12° from the normal to the bc plane": "over 50"}, "electron_density_of_states_mass_mₑ": 11, "effective_density_of_conduction_states_at_300_K_per_cm3": 9.4e+20, "conduction_bottom_at": "zone-boundary point k = (0.5, 0.5, −0.5)", "distance_to_the_next_conduction_band_eV": 0.0, "hole_mass_mₑ": 13, "hole_masses_by_direction_mₑ": {"along b": 6.5, "at 15° from a": 17, "at 15° from the normal to the ab plane": 49}, "hole_density_of_states_mass_mₑ": 8.2, "effective_density_of_valence_states_at_300_K_per_cm3": 5.9e+20, "valence_top_at": "Γ", "distance_to_the_next_valence_band_eV": 0.0}, "structure": {"cell": {"a": 12.215, "b": 5.24, "c": 13.694, "beta": 115.87}, "sites": [["C", "4e", 0.0383, 0.0765, 0.4251], ["C", "4e", 0.0522, 0.7221, 0.0669], ["C", "4e", 0.0885, 0.6383, 0.9894], ["C", "4e", 0.1008, 0.1117, 0.3538], ["C", "4e", 0.1842, 0.7414, 0.9603], ["C", "4e", 0.2925, 0.1761, 0.6905], ["C", "4e", 0.4535, 0.1921, 0.9008], ["H", "4e", 0.0922, 0.6131, 0.6181], ["H", "4e", 0.2463, 0.6025, 0.8458], ["H", "4e", 0.2226, 0.1637, 0.7198], ["H", "4e", 0.2577, 0.2345, 0.1109], ["H", "4e", 0.3309, -0.0123, 0.6914], ["H", "4e", 0.374, 0.1642, 0.9166], ["H", "4e", 0.4862, 0.0083, 0.8871], ["H", "4e", 0.4739, 0.7082, 0.0325], ["O", "4e", 0.084, 0.2234, 0.7867], ["O", "4e", 0.2496, 0.5746, 0.4985], ["O", "4e", 0.3512, 0.6179, 0.7958], ["N", "4e", 0.1864, 0.5821, 0.8809], ["S", "4e", 0.4117, 0.1216, 0.2803]], "relaxed_in": "r²SCAN+rVV10", "starting_structure": "a measured one from the Crystallography Open Database"}, "ground_state": {"method": "r²SCAN+rVV10", "program": "dft", "energy_above_hull_meV_per_atom": 209, "magnetic_order": "none"}, "notes_on_the_results": {"notes": ["Electrons, whose edge lies at the zone-boundary point k = (0.5, 0.5, −0.5): 3.90 mₑ along b, 290 at 12° from c and 1000 at 12° from the normal to the bc plane, with a harmonic mean of 11.5. Their density-of-states mass, with all bands and valleys, is 11.2 mₑ. Two bands meet at the edge, to within 5 meV.", "The remaining notes are on the crystal's structure and ground state.", "Its volume ends 5% smaller than in the measured structure from which it began. The calculation leaves out thermal and zero-point expansion."], "on_the_method": {"known_error": "We have no test on crystals of molecules or on bands as narrow as its electrons' and holes', whose masses depend strongly on the functional, and whose real carriers often hop as small polarons."}}, "run_times": {"this_property": ["r²SCAN+rVV10 single point with band energies, 4 runs (80 atoms, 16 k-points): from 21 s (bands at 25 k-points) to 2.5 min (bands at 320 k-points) on 16 vCPUs (Intel Xeon), summing to 5.7 min.", "BoltzTraP2, band interpolation and Boltzmann transport (80 atoms, 6 bands, 86 irreducible k-points): 3 s on 4 vCPUs (AMD EPYC).", "Together these used 91 vCPU-minutes."]}}